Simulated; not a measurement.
{"formula": "Y3ONS2", "space_group": "C2/m", "property": "point defect", "of": {"defect": "C on N's site"}, "method": {"name": "r²SCAN supercell at one k-point, searched from several starting structures in PBEsol, relaxed in VASP, given its energies by single points in our DFT code, corrected for its size, and set against HSE06's band edges", "program": "VASP 6.6.1 for the supercells' structures, with our DFT code for their energies, our DFT code for the band edges and the permittivity, and pydefect 0.10.1 for the correction", "known_error": "Twenty-four acceptors' levels were 0.26 eV from measured ones on average, and mostly too deep; formation energies were 0.5 eV off for Schottky and Frenkel pairs, nearly all in halides, and a like calculation of neutral oxygen vacancies was 0.8 eV off. All those tests but the oxygen vacancies' had VASP's energies for the supercells, and not our DFT code's. The cells weren't relaxed again in our DFT code, which would usually change the energies only slightly. A capture's relaxation and emission peak are more sensitive to that."}, "notes": ["Charges from +3 to −1 were calculated, in a supercell of 56 atoms whose images lie 9.5 Å apart. There, at one mean-value k-point, away from Γ, VASP relaxed 20 defect structures with PBEsol, and then, with r²SCAN, the best at each charge that the defect held. A relaxation stops, often at its first step in the second functional, once it is predicted to gain under 4 meV more in the first or 8 meV in the second, and that gain is counted. One that runs out of steps may have up to 50 meV left. The size correction (after Kumagai and Oba) uses a static permittivity of 12.4 to 14.9 by axis.", "The remaining notes are on the crystal's structure and ground state.", "The gap in r²SCAN is typically 20 to 30% too narrow, by our tests."], "caution": "Some of these results are doubtful; see the notes after them.", "values": {"host_band_gap_eV": 3.24, "stable_charges": [3, 2, 1, 0, -1], "transition_levels": [{"charges": "+3/+2", "above_valence_band_eV": 0.39, "below_conduction_band_eV": 2.85}, {"charges": "+2/+1", "above_valence_band_eV": 0.71, "below_conduction_band_eV": 2.53}, {"charges": "+1/0", "above_valence_band_eV": 1.14, "below_conduction_band_eV": 2.1}, {"charges": "0/-1", "above_valence_band_eV": 1.84, "below_conduction_band_eV": 1.4}], "formation_energy_with_fermi_level_at_valence_band_top_eV": {"+3": null, "+2": 0.33, "+1": null, "0": 2.18, "-1": 4.01}, "formation_energy_with_fermi_level_in_mid_gap_eV": 2.18, "growth_for_these_energies": {"favours_the_defect": "most", "chemical_potentials_from_elements_at_0_K_eV": {"C": 0.0, "N": -2.27}, "in_equilibrium_with": ["the phases into which the crystal would decompose, in its place", "elemental C", "solid Y₄N₂S₃ from the Materials Project", "solid Y₅S₆ from Alexandria", "solid Y₃CS₂ (structure by analogy)"]}, "unpaired_electrons": {"+3": null, "+2": 1, "+1": null, "0": 1, "-1": 0}, "capture_of_a_carrier": {"charge_before": -1, "captures": "hole", "zero_phonon_line_eV": 1.84, "relaxation_energy_eV": 0.56, "mean_phonon_energy_meV": 43, "huang_rhys_factor": null, "classical_barrier_to_nonradiative_capture_eV": null, "emission_peak_if_radiative_eV": 1.28, "emission_width_at_300_K_eV": 0.44}}, "structure": {"cell": {"a": 15.134, "b": 3.825, "c": 9.522, "beta": 99.54}, "sites": [["Y", "4i", 0.0524, 0, 0.2625], ["Y", "4i", 0.1967, 0, 0.672], ["Y", "4i", 0.3895, 0, 0.0555], ["O", "4i", 0.4599, 0, 0.8613], ["N", "4i", 0.0951, 0, 0.8055], ["S", "4i", 0.2152, 0, 0.1519], ["S", "4i", 0.3648, 0, 0.5302]], "relaxed_in": "r²SCAN", "starting_structure": "a calculated one, made by putting other elements into a structure from the Materials Project or the Crystallography Open Database and relaxing it with the learned potential PET-OMat"}, "ground_state": {"method": "r²SCAN", "program": "our DFT code", "energy_above_hull_meV_per_atom": 7, "magnetic_order": "none"}, "notes_on_the_results": {"notes": ["Aligned by the mean electrostatic potential, HSE06's valence-band top lies 0.49 eV below r²SCAN's, and its conduction-band bottom 0.16 eV above r²SCAN's, whose gap is 2.59 eV with the supercell's settings. Unless it is said below, a deep level stays put while those edges move, so its depth changes by that edge's shift.", "The formation energies and levels are from single points in our DFT code with r²SCAN, at the same k-point, on the structures that VASP relaxed: the perfect cell's and the defect's at charges of +3, +2, +1, 0 and −1, and also as the trapped hole distorts it. The elements' energies are our DFT code's too, as the chemical potentials are. The structures, the spins, the orbitals that decide which states count and the relaxation that follows a capture are VASP's. So are r²SCAN's own gap and band edges above.", "At a charge of −1, it has 4 Y at 2.17 to 2.31 Å, where N had 4 Y at 2.15 to 2.32 Å. At a charge of 0, with one unpaired electron and 78% of the atoms' spin on one C and one Y, it has 4 Y at 2.26 to 2.40 Å, where N had 4 Y at 2.15 to 2.32 Å. At a charge of +1, with two unpaired electrons and 59% of the atoms' spin on one C, it has 4 Y at 2.37 to 2.48 Å, where N had 4 Y at 2.15 to 2.32 Å. At a charge of +2, with one unpaired electron and 64% of the atoms' spin on one C, it has 1 S at 1.84 Å and 1 Y at 2.42 Å, where N had 4 Y at 2.15 to 2.32 Å (of which 3 Y are now 2.37 to 2.83 Å away), and lies 0.8 Å off the site, and one S atom has moved 0.8 Å towards the defect's site. At a charge of +3, with two unpaired electrons and 56% of the atoms' spin on one C, it has 1 S at 1.75 Å and 1 Y at 2.42 Å, where N had 4 Y at 2.15 to 2.32 Å (of which 3 Y are now 2.38 to 3.55 Å away), and lies 1.2 Å off the site.", "These energies put the crystal 7 meV per atom above its competing phases of other formulas, which is within the functional's error, so it is taken as level with them, which narrows the chemical potentials' range or fixes them.", "At a charge of −1 the defect can capture a hole from the valence-band top, which frees 1.84 eV. The atoms then move, by 1.8 amu^½ Å in mass-weighted distance, and give 0.56 eV to phonons, so the emission peaks at 1.28 eV. Of that relaxation, 0.21 eV is the correction for the cell's size, mostly for the ions' polarisation beyond it. The motion and its forces are only those within the cell. By the forces that set off that motion, the phonons' mean energy is 43 meV. That makes the band 0.36 eV wide at half its height in the cold, and 0.44 eV at 300 K. The classical barrier to capture and the Huang–Rhys factor are too sensitive to the small forces that were left on the initial structure to be given. Any error in HSE06's gap passes into these energies. Stiff modes rule the phonons' mean energy, so a Huang–Rhys factor made from it would be a lower bound. In our tests in GaN, this method's emission peaks were 0.15 to 0.9 eV too low.", "The spin isn't settled, since with no unpaired electrons the charge of +3 lies only about 0.04 eV higher than with two.", "N₂ and O₂ are taken as no richer than at 1000 K and 1 bar, and all else is at 0 K. With the Fermi level near enough to the valence-band top its energy is below zero, so it would form until it had pushed the Fermi level back.", "The level (+3/+2) lies inside r²SCAN's own valence band, and would leave the gap if it moved with that edge to HSE06's. Each charge's spin was chosen at a k-point that splits degenerate levels, and in PBEsol unless another came close there, so a higher one may be the true one. Only the nearest neighbours are listed, so longer bonds may be left out. HSE06 often makes so wide a gap too narrow, by a few tenths of an eV or, in the widest, by over 2 eV, so levels may lie further from one edge or both than is given, and one just inside the true gap may be missed. The edges' error also passes into the formation energies of charged states, and of those with a shallow or localised carrier.", "With two or more holes, this defect may have a lower structure than the search found, since the atoms around it can then bond or move in more ways than were tried. So the values that this is likeliest to change aren't given, and the others are for the structures that were found."]}, "run_times": {"this_property": ["Our DFT code, r²SCAN single point (14 atoms, 36 k-points): 8 s on 4 vCPUs (AMD EPYC).", "Our DFT code, HSE06 single point with band energies (14 atoms, 36 k-points, bands at 3 k-points): 80 s on 16 vCPUs (AMD EPYC).", "Our DFT code, r²SCAN single point with band energies (14 atoms, 81 k-points, bands at 4 k-points): 13 s on 4 vCPUs (AMD EPYC).", "Our DFT code, r²SCAN DFPT Γ-point phonons, permittivity and Born charges with their ground state (14 atoms, 60 k-points, further k-points of its own for the field's response): 60 s on 16 vCPUs (AMD EPYC).", "pydefect, finite-size charge corrections, 30 runs: 2 to 4 s each on 4 vCPUs, summing to 77 s.", "Our DFT code, r²SCAN single point, 7 runs (56 atoms, 1 k-point): from 15 s (charged cell) to 2.0 min (spin-polarised) on 4 vCPUs (Intel Xeon), summing to 5.8 min.", "Our DFT code, r²SCAN single point with band energies (14 atoms, 81 k-points, bands at 14 k-points): 26 s on 4 vCPUs (Intel Xeon).", "Its runs, timed or not, include those on the perfect crystal, and any on an element, but not those behind its hull of competing phases."]}}